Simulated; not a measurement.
{"material": "ZrO2 with Al on 12.5% of the cation sites and compensating vacancies on 3.12% of the O sites, as a (111) film at -2% biaxial strain", "series": ["ZrO2 with 2n Al on cation sites and n anion vacancies, in a cell of 32 formula units, as a (111) film at -2% strain: the number n changes", "Fluorite oxides with 4 Al on cation sites and 2 anion vacancies, in a cell of 32 formula units, as a (111) film at -2% strain: the host changes", "ZrO2 with 4 Al on cation sites and 2 anion vacancies, in a cell of 32 formula units, as a (111) film: the strain changes", "ZrO2 with 4 X on cation sites and 2 anion vacancies, in a cell of 32 formula units, as a (111) film at -2% strain: the element X changes"], "method": "Plane-wave PAW DFT in our DFT code, with static nuclei, in a neutral periodic cell of 32 formula units, Zr28Al4O62. Structures were searched with the learned potential PET-MAD, which also proposed the steps, and relaxed on r²SCAN+rVV10's forces at the k-point (¼, ¼, ¼). Values in r²SCAN, PBEsol and LDA are each relaxed again in that functional, on its own lattice, and HSE06's are single points on the r²SCAN+rVV10 structures. Energies, gaps and charges are taken on four k-points that include Γ, after a search for lower electronic states, which also tries spin in the main method, and in the others if the gap is narrow. A gap is between the last filled and the first empty level there, a defect's included. The smooth cutoff is centred at 570 eV, or 510 eV in HSE06. The film is a bulk cell with no surfaces, whose plane is held at this strain from the same composition's stress-free polar phase (positive is tensile). It can stretch and shear out of that plane. The polar phase's long axis is a, its polar and spacer layers alternate along b, and its polar axis is c. Space groups are those of the pure oxides. Each phase was tested for a plateau by relaxing its atoms further, towards 0.001 eV/Å, and then its cell if they moved, and any fall of over 0.5 meV per formula unit was kept. The cations are in one fixed quasi-random arrangement. Coordinations are Hoppe's effective ones, with their weighted bond lengths. PET-MAD tried each compensating vacancy or guest anion on each site in turn, separately in each stress-free phase. With several such vacancies that reaches only a few of their arrangements, so a phase's lowest one may lie several to tens of meV per formula unit under the one that is given. The search for the tetragonal phase leans against forms in which Hf and Zr lose their eighth bond, and of two searches for a sevenfold phase, one that keeps it whole is preferred to one that half collapses. Each rival phase is clamped to the same plane, in the lowest of the orientations that fit it best. The polar phase has the film's named orientation, and is listed again in its own lowest one, which is the fair match for its rivals. Lattices are in the first one's axes. The orientations that are tried follow the pure phase's shape and symmetry, so with dopants or vacancies an untried one can lie lower. The other methods keep the main one's orientations, which needn't be their lowest, as the functionals differ in how far they favour a denser one. A phase that wasn't found may last in an orientation that fits less well. Two cells' levels are lined up by the mean electrostatic potential at their O atoms. There is no vibrational, surface or interface energy.", "known_errors": ["The checks against measurements give mean differences, for r²SCAN+rVV10 unless another method is named. Our marks were set beforehand. A value's is in brackets, and changes between compositions or stresses have to be within 50% of their size, with 80% going the right way.", "The polar phase's lattice constants, against measured ones of HfO2 with Ce, Y or Zr and of ZrO2: 0.6% off on 16 values (mark 1%). This met our marks.", "The HSE06 gap, against a film of Hf0.5Zr0.5O2: 6% too high on 1 value (mark 10%). This met our marks.", "The tetragonal phase's energy over the monoclinic's at 0 K, against the heats of that change in hot HfO2 and ZrO2: 28% too high on 2 values (mark 30%); the change is 98% off. This missed our marks.", "Whether the dopants with which one lab found a high remanent polarisation (Y, La, Sr, Ba, Nd, Sm and Er) favour polar over monoclinic HfO2, at 6.25%, more than those with a low one (Al, Ga, In, Mg, Co and Ni): 42 of 42 pairs go the right way. This met our marks. The order within either group wasn't tested.", "Which way HfO2's phases move with more Y, Sr, Ba, Mg or Ce, against experiment: 5 of 6 go the right way. This met our marks. The wrong one is Mg's.", "Other dopants weren't checked, nor the effects of vacancies or strain.", "VASP's r²SCAN+rVV10 differs by 6% on 23 energies (of 36 meV per formula unit on average).", "In undoped crystals, on 33 energies (of 47 meV per formula unit on average), the differences from the RPA are 6% for r²SCAN+rVV10, 33% for r²SCAN, 13% for PBEsol, 35% for LDA and 50% for HSE06.", "A doped cell's stress-free phases are searched twice, the second time harder. So a lower form may remain.", "Another quasi-random arrangement of the dopants changed 84 energies between phases by 24% on average, and 28 meV per formula unit at most."], "doubts": ["Some of these results are doubtful; see the notes after them."], "energy_over_the_antipolar_phase_meV_per_formula_unit": {"tetragonal (P4₂/nmc)": {"r²SCAN+rVV10": -87.9, "r²SCAN": -89.0, "PBEsol": -73.7, "LDA": -79.6, "HSE06": -92.1, "methods_agree_on_the_sign": "yes"}}, "lowest_of_these": {"r²SCAN+rVV10": "tetragonal", "r²SCAN": "tetragonal", "PBEsol": "tetragonal", "LDA": "tetragonal", "HSE06": "tetragonal"}, "phases": {"polar orthorhombic (Pca2₁)": {"search": "PET-MAD relaxed 1 start, of which 0 kept this phase, and r²SCAN+rVV10 refined 1.", "not_found": "In r²SCAN+rVV10 it distorted past our own limits for counting it as that phase, or changed its variant. It ended 0.37 Å rms from the pure polar phase, with 4 atoms over 0.7 Å from its sites, and 46% of the way to the tetragonal phase. That end lies at -37.8 meV per formula unit from the antipolar phase."}, "monoclinic (P2₁/c)": {"search": "PET-MAD relaxed 2 starts, of which 0 kept this phase, and r²SCAN+rVV10 refined 1.", "not_found": "In r²SCAN+rVV10 it relaxed to a structure nearer to the tetragonal phase. It ended 0.37 Å rms from the pure tetragonal phase, with 5 atoms over 0.7 Å from its sites, and 42% of the way to the monoclinic phase. That end lies at -48.3 meV per formula unit from the antipolar phase."}, "antipolar orthorhombic (Pbca)": {"search": "PET-MAD relaxed 22 starts, of which 18 kept this phase, and r²SCAN+rVV10 refined 3.", "r²SCAN+rVV10": {"a_b_c_A": [5.157, 5.03, 4.981], "angles_deg": [88.6, 89.5, 88.6], "volume_per_cation_site_A3": 32.28, "by_element": {"Al": {"coordination": 5.1, "bond_A": 1.9, "bader_charge_e": 2.59}, "Zr": {"coordination": 6.6, "bond_A": 2.127, "bader_charge_e": 2.68}, "O": {"coordination": 3.2, "bond_A": 2.09, "bader_charge_e": -1.38}}, "mean_stress_in_the_plane_GPa": -6.4}, "r²SCAN": {"a_b_c_A": [5.172, 5.045, 4.994], "angles_deg": [88.5, 89.6, 88.7]}, "PBEsol": {"a_b_c_A": [5.153, 5.031, 4.97], "angles_deg": [88.5, 89.4, 88.4]}, "LDA": {"a_b_c_A": [5.111, 4.985, 4.932], "angles_deg": [88.6, 89.2, 88.4]}, "gap_eV": {"r²SCAN+rVV10": 4.03, "r²SCAN": 4.05, "PBEsol": 3.72, "LDA": 3.71, "HSE06": 5.16}, "lowest_sites_found": [{"what": "anion vacancy", "bonded_sites": ["Al", "Zr", "Zr"], "nearest_dopant_A": 2.1, "nearest_vacancy_A": 2.9}, {"what": "anion vacancy", "bonded_sites": ["Al", "Zr", "Zr"], "nearest_dopant_A": 2.1, "nearest_vacancy_A": 2.9}]}, "tetragonal (P4₂/nmc)": {"search": "PET-MAD relaxed 19 starts, of which 19 kept this phase, and r²SCAN+rVV10 refined 3.", "r²SCAN+rVV10": {"a_b_c_A": [5.147, 5.037, 5.074], "angles_deg": [87.5, 88.6, 88.7], "volume_per_cation_site_A3": 32.84, "by_element": {"Al": {"coordination": 4.2, "bond_A": 1.813, "bader_charge_e": 2.58}, "Zr": {"coordination": 6.6, "bond_A": 2.14, "bader_charge_e": 2.69}, "O": {"coordination": 3.1, "bond_A": 2.083, "bader_charge_e": -1.38}}, "mean_stress_in_the_plane_GPa": -2.4, "rms_shift_from_the_pure_phase_A": 0.41, "share_of_Hf_and_Zr_with_eight_bonds_of_those_that_vacancies_allow": 0.38}, "r²SCAN": {"a_b_c_A": [5.165, 5.049, 5.085], "angles_deg": [87.5, 88.7, 88.7]}, "PBEsol": {"a_b_c_A": [5.134, 5.03, 5.066], "angles_deg": [87.4, 88.5, 88.6]}, "LDA": {"a_b_c_A": [5.086, 4.992, 5.027], "angles_deg": [87.5, 88.5, 88.6]}, "gap_eV": {"r²SCAN+rVV10": 4.27, "r²SCAN": 4.29, "PBEsol": 3.75, "LDA": 3.76, "HSE06": 5.39}, "lowest_sites_found": [{"what": "anion vacancy", "bonded_sites": ["Al", "Al", "Zr", "Zr"], "nearest_dopant_A": 2.1, "nearest_vacancy_A": 3.2}, {"what": "anion vacancy", "bonded_sites": ["Al", "Zr", "Zr", "Zr"], "nearest_dopant_A": 2.0, "nearest_vacancy_A": 3.2}]}, "best-oriented polar": {"search": "PET-MAD relaxed 6 starts, of which 0 kept this phase, and r²SCAN+rVV10 refined 1.", "not_found": "In r²SCAN+rVV10 it distorted past our own limits for counting it as that phase. It ended 0.39 Å rms from the pure polar phase, with 9 atoms over 0.7 Å from its sites, and 38% of the way to the monoclinic phase. That end lies at -38.9 meV per formula unit from the antipolar phase."}, "non-polar orthorhombic (Pbcn)": {"not_found": "It wasn't found without stress, so it wasn't tried as a film."}}, "r²SCAN+rVV10_structure_of_the_polar_start's_end": {"cell_A": [[10.406, 0.188, 0.179], [0.13, 10.041, 0.179], [0.13, 0.188, 10.097]], "fractional_positions": {"Al": "0.9838 0.9910 0.9965; 0.2156 0.5025 0.2599; 0.5353 0.4950 0.5104; 0.4990 0.6958 0.7197", "Zr": "0.0123 0.9995 0.4965; 0.9946 0.2303 0.2413; 0.9846 0.2362 0.7527; 0.0200 0.5082 0.9988; 0.0037 0.4912 0.5006; 0.9985 0.7540 0.2381; 0.9829 0.7463 0.7366; 0.2618 0.0209 0.2639; 0.2364 0.0264 0.7679; 0.2682 0.2812 0.0411; 0.2688 0.2594 0.5115; 0.2431 0.5196 0.7412; 0.2556 0.7467 0.0031; 0.2510 0.7232 0.4651; 0.4759 0.9993 0.0032; 0.5080 0.9977 0.5103; 0.5015 0.2692 0.2712; 0.4841 0.2459 0.7609; 0.5191 0.5199 0.9901; 0.4877 0.7449 0.2467; 0.7354 0.0062 0.2500; 0.7345 0.0012 0.7722; 0.7634 0.2508 0.0110; 0.7636 0.2318 0.5019; 0.7398 0.5097 0.2504; 0.7437 0.5056 0.7452; 0.7664 0.7462 0.9938; 0.7562 0.7390 0.4953", "O": "0.1543 0.1362 0.1364; 0.1189 0.1321 0.3855; 0.1368 0.1548 0.6353; 0.0812 0.0836 0.8791; 0.0956 0.3875 0.1602; 0.1782 0.4055 0.4141; 0.0738 0.4071 0.6751; 0.1870 0.4201 0.9155; 0.1531 0.6217 0.1306; 0.0947 0.6258 0.3699; 0.1350 0.6427 0.6159; 0.1136 0.6658 0.8742; 0.0833 0.8676 0.0807; 0.1486 0.8769 0.3590; 0.1095 0.8944 0.6548; 0.4056 0.1399 0.1403; 0.3691 0.1258 0.3904; 0.3841 0.1028 0.6436; 0.3342 0.1420 0.8946; 0.3369 0.3855 0.1898; 0.4365 0.3656 0.4421; 0.3225 0.3489 0.6804; 0.4333 0.3619 0.9271; 0.4092 0.6543 0.0896; 0.3325 0.6220 0.3243; 0.3943 0.6139 0.5935; 0.3730 0.6294 0.8448; 0.3344 0.8834 0.1353; 0.3940 0.8641 0.4072; 0.3430 0.8909 0.8790; 0.6520 0.1585 0.1490; 0.6160 0.1374 0.3927; 0.6353 0.1215 0.6389; 0.5908 0.1350 0.8946; 0.5863 0.4140 0.1607; 0.6759 0.3953 0.4162; 0.5770 0.3980 0.6696; 0.6866 0.4102 0.9167; 0.6464 0.6514 0.1246; 0.5904 0.6254 0.3759; 0.6363 0.6214 0.6136; 0.6145 0.6472 0.8551; 0.5696 0.9162 0.1699; 0.6572 0.8898 0.4088; 0.5266 0.8615 0.6602; 0.6433 0.8927 0.9219; 0.9018 0.0991 0.1136; 0.8648 0.1044 0.3707; 0.8925 0.1000 0.6262; 0.8366 0.1305 0.8684; 0.8393 0.3508 0.1685; 0.9311 0.3354 0.4139; 0.8312 0.3463 0.6582; 0.9414 0.3450 0.9226; 0.8982 0.6151 0.1247; 0.8527 0.6083 0.3760; 0.8873 0.6129 0.6237; 0.8698 0.6142 0.8719; 0.8296 0.8527 0.1556; 0.9170 0.8498 0.4104; 0.8140 0.8487 0.6584; 0.9042 0.8775 0.8898"}}, "notes_on_the_results": {"doubts": ["The cell that is listed as tetragonal is so only on average. It has distorted with the cell's own period, and only 38% of the Hf and Zr that could have eight bonds keep them. An undistorted tetragonal phase would lie higher."]}, "run_times": ["one phase's search with PET-MAD, and its r²SCAN+rVV10 relaxations in our DFT code, 3 runs (94 atoms): 1,793 to 3,321 s each on 4 vCPUs (AMD EPYC).", "one phase's search with PET-MAD, and its r²SCAN+rVV10 relaxations in our DFT code, 7 runs (94 atoms): 855 to 3,482 s each on 8 vCPUs (AMD EPYC).", "tighter r²SCAN+rVV10 relaxations of the phases in our DFT code, 4 runs (94 atoms): 59 to 361 s each on 8 vCPUs (AMD EPYC 9755, Intel Xeon).", "one phase's r²SCAN+rVV10 relaxations in our DFT code as a clamped film, with starts and steps from PET-MAD, 5 runs (94 atoms): 134 to 455 s each on 8 vCPUs (AMD EPYC 9755).", "r²SCAN+rVV10 single points in our DFT code, with a search for lower electronic states and Bader charges (94 atoms): 982 s on 8 vCPUs (AMD EPYC 9755).", "the phases, bands and saddle relaxed again in r²SCAN, in our DFT code, with steps from PET-MAD (94 atoms): 134 s on 8 vCPUs (AMD EPYC 9755).", "tighter r²SCAN relaxations of the phases in our DFT code (94 atoms): 118 s on 8 vCPUs (AMD EPYC 9755).", "r²SCAN single points in our DFT code, with a search for lower electronic states (94 atoms): 184 s on 8 vCPUs (AMD EPYC 9755).", "the phases, bands and saddle relaxed again in PBEsol, in our DFT code, with steps from PET-MAD (94 atoms): 193 s on 8 vCPUs (AMD EPYC 9755).", "tighter PBEsol relaxations of the phases in our DFT code (94 atoms): 85 s on 8 vCPUs (AMD EPYC 9755).", "PBEsol single points in our DFT code, with a search for lower electronic states (94 atoms): 42 s on 8 vCPUs (AMD EPYC 9755).", "the phases, bands and saddle relaxed again in LDA, in our DFT code, with steps from PET-MAD (94 atoms): 143 s on 8 vCPUs (AMD EPYC 9755).", "tighter LDA relaxations of the phases in our DFT code (94 atoms): 55 s on 8 vCPUs (AMD EPYC 9755).", "LDA single points in our DFT code, with a search for lower electronic states (94 atoms): 34 s on 8 vCPUs (AMD EPYC 9755).", "HSE06 single points in our DFT code, with a search for lower electronic states (94 atoms): 16 s on one H100."]}